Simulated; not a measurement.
{"formula": "LiGdCu2P2", "space_group": "P-3m1", "property": "electric field gradients and quadrupole couplings", "method": {"name": "r²SCAN", "program": "dft", "known_error": "In our tests on 74 crystals, none a known magnet or with a U, 83 quadrupole couplings lay typically 10% from the measured ones, but small ones can be far off, and in four salts with nearly degenerate d orbitals Fe's Mössbauer splittings were mostly 1.6 to 3 times too large."}, "notes": ["The gradients are for atoms at rest. Vzz is the tensor's principal value of largest size. A coupling is the size of eQVzz/h, for the isotope's tabulated quadrupole moment Q (Stone, IAEA, INDC(NDS)-0833, 2021).", "Spin–orbit coupling is left out, which can move the gradients at and beside Gd. In our tests it moved some heavy elements' by next to nothing, and Bi's in Bi₂Se₃ by over half.", "The gradient at Gd is less sure than the known error says: in our tests on three metals, Gd's was 0.4 to 1.6 times the measured one.", "The gradients are those of the magnetic state, whose order, uneven filling of the orbitals or slight distortion can give a site a gradient or an asymmetry that the structure's symmetry forbids. Where it makes a site's atoms differ, the largest is given. An NQR line leaves out the hyperfine field of that order, which would split it.", "The remaining notes are on the crystal's structure and ground state.", "r²SCAN can choose the wrong magnetic order in a metal."], "caution": "Some of these results are doubtful; see the notes after them.", "values": {"sites": {"Li": {"Vzz_1e21_V_per_m2": 0.03}, "Gd": {"Vzz_1e21_V_per_m2": 0.39, "asymmetry": 0.0, "isotope": "155Gd", "quadrupole_coupling_size_MHz": 11.9, "highest_NQR_line_MHz": 5.97}, "Cu": {"Vzz_1e21_V_per_m2": 3.39, "asymmetry": 0.0, "Vzz_axis": "along c", "isotope": "63Cu", "quadrupole_coupling_size_MHz": 18.0, "highest_NQR_line_MHz": 9.02}, "P": {"Vzz_1e21_V_per_m2": -0.04}}}, "structure": {"cell": {"a": 3.977, "c": 6.626}, "sites": [["Li", "1a", 0, 0, 0], ["Gd", "1b", 0, 0, 0.5], ["Cu", "2d", "1/3", "2/3", 0.1649], ["P", "2d", "1/3", "2/3", 0.7656]], "relaxed_in": "r²SCAN", "starting_structure": "a calculated one, made by putting other elements into a structure from the Materials Project or the Crystallography Open Database and relaxing it with the learned potential PET-OMat"}, "ground_state": {"method": "r²SCAN", "program": "dft", "energy_above_hull_meV_per_atom": 0, "magnetic_order": "ferromagnetic", "kind_of_order_is_decided_in_this_method": false}, "notes_on_the_results": {"notes": ["By Löwdin's projections, Cu's d orbitals hold 9.75 electrons, and dxy + dx²−y² − (dxz + dyz)/2 − dz² is −0.03, with z along the axis of Vzz. These counts move charge from anions to cations, so they compare only between sites with like neighbours, and to about 0.03 electron. A positive imbalance makes Vzz more positive, but uneven p orbitals, which aren't counted, often outweigh it.", "At Li, Gd and P, a coarser mesh of k-points may change the gradient by up to a quarter, or by 0.04 × 10²¹ V/m² where it is small.", "At Li the asymmetry comes out as 0.00, and 7Li's coupling and highest NQR line as 0.026 and 0.013 MHz. Only Vzz is given as a value, and it shows only that the gradient is near zero, since in a metal so small a one may be mostly the k-mesh's noise.", "At P the asymmetry comes out as 0.00. Only Vzz is given as a value, and it shows only that the gradient is near zero, since in a metal so small a one may be mostly the k-mesh's noise.", "The remaining notes are on the crystal's structure and ground state.", "The magnetic order is undecided, since the lowest states are too close to rank with confidence."]}, "run_times": {"this_property": ["r²SCAN single point with electric field gradients, 2 runs (6 atoms, spin-polarised): 61 s (2,560 k-points) and 71 s (5,616 k-points) on 16 vCPUs (Intel Xeon).", "r²SCAN single point (6 atoms, 1,176 k-points, spin-polarised): 2.4 min on 4 vCPUs (Intel Xeon).", "Together these used 45 vCPU-minutes."]}}